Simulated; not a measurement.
{"formula": "ScNbO4", "space_group": "Pnc2", "property": "Seebeck coefficient against doping and temperature", "of": {"carriers": "electrons"}, "method": {"name": "Boltzmann equation at a constant relaxation time, on HSE06's bands with spin–orbit coupling, as our own script fitted them to its levels and r²SCAN's", "program": "The DFT code and BoltzTraP2 26.3.1", "known_error": "In our only tests with gaps over 1 eV in r²SCAN, on three oxides and TiCoSb, whose gaps reach 2.2 eV, it fell short of all 14 measured coefficients, typically by a third."}, "notes": ["BoltzTraP2 interpolated the bands from 206 k-points that symmetry leaves distinct, and misses further points near the edges by about 1 meV.", "Each mass is that of one parabolic band with as many electrons and the same conductivity or Seebeck coefficient.", "The values without an axis are for grains of all orientations side by side.", "While one sign of carrier conducts, the coefficient depends on how the relaxation time changes with energy, and not on its length. The second set of values has scattering in proportion to the density of states, which in doped crystals missed measurements by more, nearly always falling short, and sometimes had the wrong sign.", "Doping only moves the Fermi level in the static crystal's bands, which is crude at 10²¹ per cm³. Phonon drag and polarons are left out, and whether the crystal can be so doped or so heated isn't calculated.", "The remaining notes are on the crystal's structure and ground state.", "In a wide-gap oxide of Ti, V, Nb, Ta, Mo or W, the gap in r²SCAN is typically 0 to 15% below the measured edge of absorption, by our tests."], "caution": "Some of these results are doubtful; see the notes after them.", "values": {"net_doping_per_cm3": [1e+18, 1e+19, 1e+20, 1e+21], "seebeck_coefficient_microvolt_per_K": {"300 K": [-676, -479, -287, -129], "600 K": [-782, -584, -387, -199], "900 K": [-825, -627, -429, -233]}, "seebeck_coefficient_with_scattering_by_density_of_states_microvolt_per_K": {"300 K": [-588, -390, -201, -57], "600 K": [-697, -498, -302, -123], "900 K": [-758, -560, -363, -172]}, "seebeck_coefficient_by_axis_microvolt_per_K": {"a": {"300 K": [-704, -506, -312, -137], "600 K": [-793, -594, -396, -204], "900 K": [-831, -633, -435, -238]}, "b": {"300 K": [-691, -493, -302, -142], "600 K": [-797, -599, -402, -212], "900 K": [-837, -638, -440, -244]}, "c": {"300 K": [-658, -461, -269, -117], "600 K": [-766, -568, -371, -186], "900 K": [-813, -614, -416, -222]}}, "conductivity_over_relaxation_time_1e18_per_ohm_m_s": {"300 K": [0.011, 0.11, 1.1, 10], "600 K": [0.0089, 0.089, 0.88, 8.2], "900 K": [0.0068, 0.068, 0.67, 6.3]}, "conductivity_over_relaxation_time_by_axis_1e18_per_ohm_m_s": {"a": {"300 K": [0.0066, 0.067, 0.69, 7.5], "600 K": [0.0062, 0.062, 0.62, 5.9], "900 K": [0.0049, 0.049, 0.48, 4.6]}, "b": {"300 K": [0.0092, 0.093, 0.93, 9.6], "600 K": [0.0084, 0.084, 0.84, 8.1], "900 K": [0.0068, 0.068, 0.68, 6.5]}, "c": {"300 K": [0.018, 0.18, 1.7, 14], "600 K": [0.012, 0.12, 1.2, 11], "900 K": [0.0087, 0.087, 0.86, 7.8]}}, "fermi_level_above_the_conduction_band_bottom_eV": {"300 K": [-0.13, -0.07, -0.01, 0.08], "600 K": [-0.34, -0.22, -0.1, 0.04], "900 K": [-0.57, -0.39, -0.21, -0.02]}, "conductivity_mass_in_electron_masses": {"300 K": [2.5, 2.5, 2.5, 2.7], "600 K": [3.2, 3.2, 3.2, 3.4], "900 K": [4.2, 4.2, 4.2, 4.5]}, "seebeck_mass_in_electron_masses": {"300 K": [4.1, 4.1, 4.3, 5.0], "600 K": [4.7, 4.7, 4.7, 4.8], "900 K": [4.3, 4.4, 4.3, 4.2]}, "highest_power_factor_over_relaxation_time_1e10_W_per_m_K2_s": {"300 K": 17, "600 K": 32, "900 K": 34}, "doping_at_that_power_factor_per_cm3": {"300 K": 1e+21, "600 K": 1e+21, "900 K": 1e+21}, "seebeck_coefficient_at_that_power_factor_microvolt_per_K": {"300 K": -129, "600 K": -199, "900 K": -233}, "gap_of_these_bands_eV": 4.91}, "structure": {"cell": {"a": 5.104, "b": 4.813, "c": 5.705}, "sites": [["Sc", "2a", 0, 0, 0], ["Nb", "2b", 0.5, 0, 0.3667], ["O", "4c", 0.189, 0.2115, 0.2853], ["O", "4c", 0.337, 0.7397, 0.5658]], "relaxed_in": "r²SCAN", "starting_structure": "a calculated one from the Alexandria database"}, "ground_state": {"method": "r²SCAN", "program": "dft", "energy_above_hull_meV_per_atom": 14, "magnetic_order": "none"}, "notes_on_the_results": {"notes": ["The bands are r²SCAN's, corrected by a fit to HSE06's own levels at 43 k-points. Near the edges the fit misses a point that is left out of it by about 6 meV, on average.", "The bands have a gap of 4.91 eV, against a gap of 3.82 eV in r²SCAN with spin–orbit coupling.", "Within 0.3 eV of their bottom, the conduction bands have minima at Γ (one valley), at a point near k = (0.26, 0.5, 0.5) (2 valleys, in one spin–orbit branch, 0.04 eV higher), at a point near k = (0.26, 0.5, 0.5) (2 valleys, in one spin–orbit branch, 0.06 eV higher), at Γ (one valley, 0.11 eV higher) and further off at other points. Here k is in the reciprocal axes of the conventional cell. Valleys with a barrier of under 15 meV between them count as one. Where the coupling parts the spins, a valley that is named for a point may lie beside it.", "The highest power factor is sought among the dopings of 10¹⁷ to 10²¹ per cm³ that give the coefficient the carriers' own sign, and leave the Fermi level within 0.5 eV of the gap. At 300, 600 and 900 K it is still rising at one of those limits.", "The remaining notes are on the crystal's structure and ground state.", "The crystal lies 14 meV per atom above another structure of this formula, one from the Materials Project in space group P2/c."]}, "run_times": {"this_property": ["r²SCAN+SOC single point with band energies, 5 runs (12 atoms, 72 k-points): from 9 s (bands at 12 k-points) to 27 s (bands at 84 k-points) on 16 vCPUs (AMD EPYC), summing to 82 s.", "Gaussian-process model of a hybrid's correction to the bands, 3 runs: 2 to 3 s each on 4 vCPUs (AMD EPYC), summing to 7 s.", "HSE06+SOC single point with band energies, 2 runs (12 atoms, 36 k-points, light settings): 69 s (bands at 13 k-points) and 1.8 min (bands at 18 k-points) on 16 vCPUs (AMD EPYC).", "BoltzTraP2, band interpolation and Boltzmann transport (12 atoms, 28 bands, 206 irreducible k-points): 7 s on 4 vCPUs (AMD EPYC).", "BoltzTraP2, band interpolation and search for valleys (12 atoms, 28 bands, 206 irreducible k-points): 3 s on 4 vCPUs (AMD EPYC).", "Together these used 70 vCPU-minutes."]}}